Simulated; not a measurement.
{"formula": "CuAlS2", "space_group": "P-4m2", "property": "point defect", "of": {"defect": "F on S's site"}, "method": {"name": "HSE06 supercell at one k-point, with the atoms held where r²SCAN left them after a search in PBEsol, and corrected for its size", "program": "VASP 6.6.1, with our DFT code for the band gap and the permittivities, and pydefect 0.10.1 for the correction"}, "notes": ["Charges from +1 to −3 were calculated, in a supercell of 48 atoms whose images lie 9.9 Å apart. There, at one mean-value k-point, away from Γ, VASP relaxed 20 defect structures with PBEsol, and then, with r²SCAN, the best at each charge that the defect held. A relaxation stops, often at its first step in the second functional, once it is predicted to gain under 4 meV more in the first or 8 meV in the second, and that gain is counted. One that runs out of steps may have up to 50 meV left. The size correction (after Kumagai and Oba) uses a static permittivity of 7.7 to 8.2 by axis.", "Only the nearest neighbours are listed, so longer bonds may be left out.", "The remaining notes are on the crystal's structure and ground state.", "r²SCAN puts Cu's and Ag's filled d levels too high, so such a compound's gap is typically 0.6 to 1.1 eV too narrow, and can close."], "caution": "Some of these results are doubtful; see the notes after them.", "values": {"host_band_gap_eV": 2.76, "stable_charges": [1, -1], "transition_levels": [{"charges": "+1/-1", "above_valence_band_eV": 1.72, "below_conduction_band_eV": 1.04}]}, "structure": {"cell": {"a": 3.709, "c": 5.326}, "sites": [["Cu", "1a", 0, 0, 0], ["Al", "1c", 0.5, 0.5, 0.5], ["S", "2g", 0, 0.5, 0.2529]], "relaxed_in": "r²SCAN", "starting_structure": "a calculated one from the Open Quantum Materials Database"}, "ground_state": {"method": "r²SCAN", "program": "our DFT code", "energy_above_hull_meV_per_atom": 13, "magnetic_order": "none"}, "notes_on_the_results": {"notes": ["VASP then ran HSE06 on five of the defect's structures and on the perfect cell, with the atoms held. Those are the states that were stable in r²SCAN or might become so, and the hybrid hasn't tested any other charge. The valence-band top is the perfect cell's highest level, moved by r²SCAN's step from its k-point to the true top, and the gap of 2.8 eV is HSE06's by our DFT code.", "As the Fermi level rises through the gap, the defect's charge goes from +1 to −1. (+1/−1) lies 1.72 eV above the valence-band top and 1.04 eV below the conduction-band bottom. It takes more than one electron at once (negative U), and there the charge 0 lies 0.39 eV higher.", "Counting from the valence-band top, the study from r²SCAN's energies, in the same gap, has (+1/−1) at 1.71 eV.", "At a charge of +1, it has 2 Al at 1.86 Å, where S had 2 Al at 2.27 Å and 2 Cu at 2.29 Å (of which 2 Cu are now 3.48 Å away), and lies 0.8 Å off the site. At a charge of −1, it has 2 Al at 1.73 to 1.90 Å, where S had 2 Al at 2.27 Å and 2 Cu at 2.29 Å (of which 2 Cu are now 2.92 Å away), and lies 1.4 Å off the site, and one Al atom has moved 0.7 Å towards the defect's site.", "At a charge of −3 at least one starting structure didn't settle, or rearranged the whole cell, and is left out.", "HSE06 often makes so wide a gap too narrow, by a few tenths of an eV or, in the widest, by over 2 eV, so levels may lie further from one edge or both than is given, and one just inside the true gap may be missed.", "The remaining notes are on the crystal's structure and ground state.", "The crystal lies 13 meV per atom above another structure of this formula, a measured one (COD 9009930) in space group I-42d."], "on_the_method": {"known_error": "Twenty donors' levels were 0.13 eV from measured ones on average, but the eight deeper than 0.1 eV were 0.3 off and the worst 1.2."}}, "run_times": {"this_property": ["Our DFT code, r²SCAN single point (4 atoms, 108 k-points): 5 s on 4 vCPUs (AMD EPYC).", "Our DFT code, HSE06 single point with band energies (4 atoms, 108 k-points, bands at 1 k-point): 11 s on 16 vCPUs (AMD EPYC).", "Our DFT code, r²SCAN single point with band energies (4 atoms, 256 k-points, bands at 4 k-points): 6 s on 4 vCPUs (AMD EPYC).", "Our DFT code, r²SCAN DFPT Γ-point phonons, permittivity and Born charges with their ground state (4 atoms, 192 k-points, further k-points of its own for the field's response): 41 s on 4 vCPUs (AMD EPYC).", "pydefect, finite-size charge corrections, 27 runs: 2 s each on 4 vCPUs, summing to 54 s.", "Its runs, timed or not, include those on the perfect crystal, and the semilocal search for the defect's structures."]}}